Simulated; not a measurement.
{"formula": "VP2", "space_group": "C2/m", "property": "surface energy and work function", "of": {"face": "(1 0 0)", "termination": "P, with P at 0.31 Å and V at 0.41 Å beneath it as cut"}, "method": {"name": "r²SCAN on a slab", "program": "dft", "known_error": "In our r²SCAN tests, work functions were 0.2 eV too low on average and up to 0.7 (37 faces of 16 crystals), and five elements' mean surface energies within 21% of measurement; compounds' are untested."}, "notes": ["The surface stress is rough: in our test on one face of a metal, it went from 0.8 to 1.9 N/m with the mesh and the thickness.", "The cut breaks 18.0 V–P (2.47 Å), 4.5 P–P (2.22 Å) and 4.5 V–V (2.77 Å) bonds per nm², besides 4.5 P–P (2.66 Å) contacts, for the two new faces together.", "The slab is bare and stoichiometric. A learned potential (PET-OMat) chose its cut and starting positions, from which r²SCAN relaxed it. A reconstruction may have been missed, and no other thickness was tried."], "values": {"surface_energy_J_per_m2": 1.76, "work_function_eV": 4.76, "tensile_surface_stress_averaged_over_directions_N_per_m": 0.4, "outer_atoms_move_out_from_slab_middle_A": {"P": -0.12}}, "structure": {"cell": {"a": 8.41, "b": 3.111, "c": 7.157, "beta": 119.19}, "sites": [["V", "4i", 0.1564, 0, 0.1983], ["P", "4i", 0.1428, 0, 0.5302], ["P", "4i", 0.3992, 0, 0.0968]], "relaxed_in": "r²SCAN", "starting_structure": "a calculated one from the Materials Project", "slab": {"atoms": 24, "thickness_A": 14.7, "surface_cell": {"a": 3.11, "b": 7.16, "gamma": 90.0}}}, "ground_state": {"method": "r²SCAN", "program": "dft", "energy_above_hull_meV_per_atom": 0, "magnetic_order": "none"}, "run_times": {"this_property": ["The learned potential PET-OMat, first guess at the structure, which DFT may not use (6 atoms): 10 s on 4 vCPUs (AMD EPYC).", "The learned potential PET-OMat, screening and relaxations of candidate slabs, 3 runs (at most 112 atoms): from 44 s (1 face) to 2.8 min (13 faces) on 16 vCPUs (AMD EPYC), summing to 4.3 min.", "r²SCAN relaxation in a fixed cell, 3 runs (cell with vacuum): from 13 s (12 atoms, 144 k-points, 6 steps) to 28 s (24 atoms, 72 k-points, 6 steps) on 16 vCPUs (AMD EPYC), summing to 63 s.", "r²SCAN single point, 6 runs: from 10 s (6 atoms, 2,592 k-points) to 34 s (24 atoms, 162 k-points, cell with vacuum) on 16 vCPUs (AMD EPYC), summing to 1.8 min.", "Together these used 1.9 vCPU-hours.", "These runs were for 3 cuts of its faces together."]}}